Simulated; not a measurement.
{"formula": "La3Ni2Cu2Ge2Si2", "space_group": "Immm", "property": "relaxed structure and formation energy", "method": {"name": "r²SCAN", "program": "dft", "known_error": "On alloys and other crystals with few anions or none in our tests, it missed measured formation enthalpies by 0.05 eV per atom and volumes by 1.5% on average. Its competing phases and elements may have used any of our builds. Put on one zero, their energies agreed within 0.13 meV per atom in nine of ten, but about one magnetic run in fifty ended in another state."}, "notes": ["A learned potential took the relaxation's first steps, and DFT finished it. No distortion of lower symmetry was looked for, except any that an order of spins or orbitals brings, so the crystal may be unstable against one.", "The hull is built from a list of measured and predicted phases of these elements, in the same method. Most of those were relaxed by a learned potential and then loosely by DFT, which in a few left the potential's cell as it was.", "In our tests the cohesive energies of 22 transition metals missed by 0.4 eV per atom on average, and a compound carries its elements' errors in proportion.", "The states at the Fermi level are averaged over about 0.1 eV.", "A label such as La1 counts that element's sites, in the structure's order.", "Our list of phases has no other structure of this formula, so none was compared."], "structure": {"cell": {"a": 4.181, "b": 4.249, "c": 23.974}, "sites": [["La", "2a", 0, 0, 0], ["La", "4j", 0.5, 0, 0.1513], ["Ni", "4j", 0.5, 0, 0.3995], ["Cu", "4i", 0, 0, 0.2491], ["Ge", "4i", 0, 0, 0.4461], ["Si", "4j", 0.5, 0, 0.3033]], "relaxed_in": "r²SCAN", "before_relaxation": {"source": "a calculated one from the Open Quantum Materials Database", "space_group": "Immm", "cell": {"a": 4.218, "b": 4.231, "c": 24.066}, "sites": [["La", "2a", 0, 0, 0], ["La", "4j", 0.5, 0, 0.1513], ["Ni", "4j", 0.5, 0, 0.4009], ["Cu", "4i", 0, 0, 0.2493], ["Ge", "4i", 0, 0, 0.4467], ["Si", "4j", 0.5, 0, 0.3041]]}}, "values": {"formation_energy_eV_per_atom": -0.7, "energy_above_hull_meV_per_atom": 59, "cohesive_energy_eV_per_atom": 4.88, "band_gap_eV": 0.0, "states_at_fermi_level_per_eV_per_atom": 0.53, "unenhanced_sommerfeld_coefficient_mJ_per_K2_per_mol_of_atoms": 1.25, "density_g_per_cm3": 6.73, "volume_Å3_per_atom": 19.36, "magnetic_order": "none", "dimensions_of_bonding": 3, "is_polar": false, "nearest_neighbours_Å": {"Ni–Si": 2.31, "Ni–Ge": 2.37, "Cu–Si": 2.46, "La–Cu": 3.14, "La–Ni": 3.21}, "neighbours": {"La1": "4 Ni at 3.21 Å and 8 Ge at 3.25 Å", "La2": "4 Cu (2 at 3.14 and 2 at 3.20 Å), 2 Ge at 3.16 Å, 4 Si at 3.17 Å and 4 Ni at 3.22 Å [1 more Si at 3.65 Å]", "Ni": "1 Si at 2.31 Å, 2 Ge at 2.37 Å and 6 La (2 at 3.21 and 4 at 3.22 Å)", "Cu": "4 Si (2 at 2.46 and 2 at 2.47 Å), 4 Cu at 2.98 Å and 4 La (2 at 3.14 and 2 at 3.20 Å)", "Ge": "2 Ni at 2.37 Å, 1 Ge at 2.58 Å and 6 La (2 at 3.16 and 4 at 3.25 Å)", "Si": "1 Ni at 2.31 Å, 4 Cu (2 at 2.46 and 2 at 2.47 Å) and 4 La at 3.17 Å [1 more La at 3.65 Å]"}, "shortest_distances_of_other_pairs_Å": {"Si–Si": 3.93}, "lowest_mixture_of_other_formulas": [{"formula": "LaCuGe", "space_group": "P6_3/mmc", "share_of_atoms": 0.545, "formation_energy_eV_per_atom": -0.743, "structure_is_by_analogy": true}, {"formula": "LaNi2Si2", "space_group": "I4/mmm", "share_of_atoms": 0.455, "formation_energy_eV_per_atom": -0.778, "structure_is_from": "the Materials Project"}], "energy_above_that_mixture_meV_per_atom": 59}, "notes_on_the_results": {"notes": ["The formation energy is relative to double hcp La, ferromagnetic fcc Ni, fcc Cu, diamond Ge and diamond Si.", "No lower state came from starting with parallel or opposed spins."]}, "run_times": {"relaxation_and_ground_state": ["The learned potential PET-OMat, first guess at the structure, which DFT may not use (11 atoms): 11 s on 4 vCPUs (AMD EPYC).", "r²SCAN single point, 7 runs (11 atoms): from 12 s (144 k-points, light settings) to 38 s (144 k-points, spin-polarised, light settings) on 4 vCPUs (AMD EPYC), summing to 2.7 min.", "r²SCAN single point, 5 runs: from 15 s (11 atoms, 480 k-points) to 28 s (22 atoms, 100 k-points, spin-polarised, light settings) on 16 vCPUs (AMD EPYC), summing to 1.9 min.", "r²SCAN relaxation (11 atoms, 200 k-points, 5 steps): 19 s on 16 vCPUs (AMD EPYC).", "r²SCAN single point with band energies (11 atoms, 200 k-points, bands at 186 k-points): 16 s on 16 vCPUs (AMD EPYC).", "Together these used 52 vCPU-minutes."]}}